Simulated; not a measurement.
{"formula": "Be(OH)2", "space_group": "P2_12_12_1", "property": "Raman spectrum", "method": {"name": "harmonic modes at Γ, from force constants, Born charges and Raman tensors by perturbation theory in r²SCAN, with Placzek's formula for a powder's areas at 532 nm and 300 K, off resonance", "program": "The DFT code, with our own scripts for the modes, their symmetries and their areas", "known_error": "In our tests on 40 insulators, half of 110 measured Raman lines were met within 1.4%, and nine in ten within 7%; the line of largest area was the one that is measured strongest in 8 of 10 crystals (whose spectra we took from memory), and no efficiency was set against a measured one."}, "notes": ["Strongest means of largest area. Widths aren't calculated, and a narrow line may stand taller.", "Only a few kinds of bond are examined in naming a mode's motion, so it may also stretch others.", "The remaining notes are on the crystal's structure and ground state.", "The gap in r²SCAN is typically 20 to 30% too narrow, by our tests."], "structure": {"cell": {"a": 4.506, "b": 4.632, "c": 6.964}, "sites": [["Be", "4a", 0.0373, 0.1992, 0.1265], ["O", "4a", 0.1573, 0.9059, 0.2274], ["O", "4a", 0.1811, 0.6099, 0.5513], ["H", "4a", 0.1443, 0.0781, 0.7822], ["H", "4a", 0.2277, 0.4067, 0.5701]], "relaxed_in": "r²SCAN", "starting_structure": "a measured one from the Crystallography Open Database"}, "values": {"lines_allowed_by_symmetry": 57, "strongest_line_cm-1": 3489, "strongest_line_percent_of_area": 53, "strongest_line_efficiency_1e-9_per_cm_per_sr": 110, "total_efficiency_1e-9_per_cm_per_sr": 210, "lines": [{"frequency_cm-1": 112, "symmetry": "A", "area_percent_of_strongest": 1, "kinetic_energy_and_motion": "O 86%; shifts OH groups"}, {"frequency_cm-1": 172, "symmetry": "A", "area_percent_of_strongest": 2, "kinetic_energy_and_motion": "O 85%; shifts OH groups"}, {"frequency_cm-1": 231, "symmetry": "B3", "area_percent_of_strongest": "<1", "kinetic_energy_and_motion": "O 94%; shifts OH groups"}, {"frequency_cm-1": 244, "symmetry": "B2", "area_percent_of_strongest": "<1", "kinetic_energy_and_motion": "O 91%; shifts OH groups"}, {"frequency_cm-1": 253, "symmetry": "B1", "area_percent_of_strongest": "<1", "kinetic_energy_and_motion": "O 87%; shifts OH groups"}, {"frequency_cm-1": 297, "symmetry": "B2", "area_percent_of_strongest": "<1", "kinetic_energy_and_motion": "O 89%; shifts OH groups"}, {"frequency_cm-1": 300, "symmetry": "B1", "area_percent_of_strongest": "<1", "kinetic_energy_and_motion": "O 78%, Be 17%; shifts OH groups"}, {"frequency_cm-1": 300, "symmetry": "B3", "area_percent_of_strongest": "<1", "kinetic_energy_and_motion": "O 86%; shifts OH groups"}, {"frequency_cm-1": 353, "symmetry": "A", "area_percent_of_strongest": 4, "kinetic_energy_and_motion": "O 68%, Be 24%; shifts OH groups"}, {"frequency_cm-1": 355, "symmetry": "B1", "area_percent_of_strongest": "<1", "kinetic_energy_and_motion": "O 91%; shifts OH groups"}, {"frequency_cm-1": 370, "symmetry": "A", "area_percent_of_strongest": "<1", "kinetic_energy_and_motion": "O 66%, Be 26%; shifts OH groups"}, {"frequency_cm-1": 371, "symmetry": "B2", "area_percent_of_strongest": "<1", "kinetic_energy_and_motion": "O 90%; shifts OH groups"}, {"frequency_cm-1": 382, "symmetry": "B3", "area_percent_of_strongest": "<1", "kinetic_energy_and_motion": "O 86%; shifts OH groups"}, {"frequency_cm-1": 414, "symmetry": "A", "area_percent_of_strongest": 15, "kinetic_energy_and_motion": "O 93%; shifts OH groups"}, {"frequency_cm-1": 437, "symmetry": "B1", "area_percent_of_strongest": "<1", "kinetic_energy_and_motion": "O 82%; shifts OH groups"}, {"frequency_cm-1": 458, "symmetry": "B3", "area_percent_of_strongest": "<1", "kinetic_energy_and_motion": "O 57%, Be 23%, H 20%; shifts OH groups"}, {"frequency_cm-1": 462, "symmetry": "A", "area_percent_of_strongest": "<1", "kinetic_energy_and_motion": "O 83%; shifts OH groups"}, {"frequency_cm-1": 473, "symmetry": "B2", "area_percent_of_strongest": "<1", "kinetic_energy_and_motion": "O 60%, Be 26%; shifts OH groups"}, {"frequency_cm-1": 555, "symmetry": "B2", "area_percent_of_strongest": "<1", "kinetic_energy_and_motion": "O 82%; shifts OH groups"}, {"frequency_cm-1": 559, "symmetry": "B3", "area_percent_of_strongest": "<1", "kinetic_energy_and_motion": "O 81%; shifts OH groups"}, {"frequency_cm-1": 597, "symmetry": "B1", "area_percent_of_strongest": "<1", "kinetic_energy_and_motion": "H 81%; turns OH groups"}, {"frequency_cm-1": 659, "symmetry": "B1", "area_percent_of_strongest": "<1", "kinetic_energy_and_motion": "O 90%; shifts OH groups"}, {"frequency_cm-1": 671, "symmetry": "B3", "area_percent_of_strongest": "<1", "kinetic_energy_and_motion": "H 56%, O 29%, Be 15%; turns OH groups"}, {"frequency_cm-1": 677, "symmetry": "B2", "area_percent_of_strongest": "<1", "kinetic_energy_and_motion": "H 53%, Be 25%, O 21%; stretches Be–O"}, {"frequency_cm-1": 687, "symmetry": "A", "area_percent_of_strongest": 1, "kinetic_energy_and_motion": "Be 47%, H 35%, O 18%; stretches Be–O"}, {"frequency_cm-1": 710, "symmetry": "A", "area_percent_of_strongest": "<1", "kinetic_energy_and_motion": "Be 48%, H 30%, O 22%; stretches Be–O"}, {"frequency_cm-1": 722, "symmetry": "A", "area_percent_of_strongest": "<1", "kinetic_energy_and_motion": "Be 49%, O 26%, H 25%; stretches Be–O"}, {"frequency_cm-1": 735, "symmetry": "B2", "area_percent_of_strongest": "<1", "kinetic_energy_and_motion": "Be 61%, O 30%; stretches Be–O"}, {"frequency_cm-1": 737, "symmetry": "B3", "area_percent_of_strongest": "<1", "kinetic_energy_and_motion": "Be 66%, O 27%; stretches Be–O"}, {"frequency_cm-1": 744, "symmetry": "B1", "area_percent_of_strongest": "<1", "kinetic_energy_and_motion": "Be 66%, O 31%; stretches Be–O"}, {"frequency_cm-1": 762, "symmetry": "A", "area_percent_of_strongest": "<1", "kinetic_energy_and_motion": "H 44%, Be 38%, O 18%; stretches Be–O"}, {"frequency_cm-1": 765, "symmetry": "B2", "area_percent_of_strongest": "<1", "kinetic_energy_and_motion": "H 48%, Be 45%; stretches Be–O"}, {"frequency_cm-1": 771, "symmetry": "B3", "area_percent_of_strongest": "<1", "kinetic_energy_and_motion": "Be 61%, H 22%, O 17%; stretches Be–O"}, {"frequency_cm-1": 804, "symmetry": "B2", "area_percent_of_strongest": "<1", "kinetic_energy_and_motion": "Be 51%, H 35%; stretches Be–O"}, {"frequency_cm-1": 813, "symmetry": "B3", "area_percent_of_strongest": "<1", "kinetic_energy_and_motion": "H 45%, Be 41%; stretches Be–O"}, {"frequency_cm-1": 850, "symmetry": "B1", "area_percent_of_strongest": "<1", "kinetic_energy_and_motion": "Be 42%, H 42%, O 16%; stretches Be–O"}, {"frequency_cm-1": 866, "symmetry": "A", "area_percent_of_strongest": "<1", "kinetic_energy_and_motion": "H 71%, Be 19%; turns OH groups"}, {"frequency_cm-1": 903, "symmetry": "B1", "area_percent_of_strongest": "<1", "kinetic_energy_and_motion": "Be 66%, H 20%; stretches Be–O"}, {"frequency_cm-1": 928, "symmetry": "B3", "area_percent_of_strongest": 2, "kinetic_energy_and_motion": "H 69%, Be 25%; turns OH groups"}, {"frequency_cm-1": 934, "symmetry": "B1", "area_percent_of_strongest": "<1", "kinetic_energy_and_motion": "H 49%, Be 44%"}, {"frequency_cm-1": 943, "symmetry": "B2", "area_percent_of_strongest": "<1", "kinetic_energy_and_motion": "H 70%, Be 19%; turns OH groups"}, {"frequency_cm-1": 1085, "symmetry": "A", "area_percent_of_strongest": "<1", "kinetic_energy_and_motion": "H 86%; turns OH groups"}, {"frequency_cm-1": 1103, "symmetry": "A", "area_percent_of_strongest": "<1", "kinetic_energy_and_motion": "H 85%; turns OH groups"}, {"frequency_cm-1": 1108, "symmetry": "B1", "area_percent_of_strongest": "<1", "kinetic_energy_and_motion": "H 92%; turns OH groups"}, {"frequency_cm-1": 1116, "symmetry": "B3", "area_percent_of_strongest": 1, "kinetic_energy_and_motion": "H 84%; turns OH groups"}, {"frequency_cm-1": 1129, "symmetry": "B2", "area_percent_of_strongest": "<1", "kinetic_energy_and_motion": "H 80%; turns OH groups"}, {"frequency_cm-1": 1135, "symmetry": "B1", "area_percent_of_strongest": "<1", "kinetic_energy_and_motion": "H 93%; turns OH groups"}, {"frequency_cm-1": 1137, "symmetry": "B2", "area_percent_of_strongest": "<1", "kinetic_energy_and_motion": "H 81%; turns OH groups"}, {"frequency_cm-1": 1177, "symmetry": "B3", "area_percent_of_strongest": "<1", "kinetic_energy_and_motion": "H 85%; turns OH groups"}, {"frequency_cm-1": 3489, "symmetry": "B2", "area_percent_of_strongest": 8, "kinetic_energy_and_motion": "H 94%; stretches O–H"}, {"frequency_cm-1": 3489, "symmetry": "A", "area_percent_of_strongest": 100, "kinetic_energy_and_motion": "H 94%; stretches O–H"}, {"frequency_cm-1": 3528, "symmetry": "B1", "area_percent_of_strongest": "<1", "kinetic_energy_and_motion": "H 94%; stretches O–H"}, {"frequency_cm-1": 3531, "symmetry": "B3", "area_percent_of_strongest": 1, "kinetic_energy_and_motion": "H 94%; stretches O–H"}, {"frequency_cm-1": 3559, "symmetry": "B1", "area_percent_of_strongest": 4, "kinetic_energy_and_motion": "H 94%; stretches O–H"}, {"frequency_cm-1": 3560, "symmetry": "B3", "area_percent_of_strongest": 7, "kinetic_energy_and_motion": "H 94%; stretches O–H"}, {"frequency_cm-1": 3570, "symmetry": "A", "area_percent_of_strongest": 27, "kinetic_energy_and_motion": "H 94%; stretches O–H"}, {"frequency_cm-1": 3582, "symmetry": "B2", "area_percent_of_strongest": 2, "kinetic_energy_and_motion": "H 94%; stretches O–H"}], "optical_modes_by_where_symmetry_allows_them": {"Raman": "15A", "Raman and infrared": "14B1 + 14B2 + 14B3"}, "mean_electronic_permittivity": 2.41}, "ground_state": {"method": "r²SCAN", "program": "dft", "energy_above_hull_meV_per_atom": 0, "magnetic_order": "none"}, "notes_on_the_results": {"notes": ["In the vibration at 3489 cm⁻¹, with the largest move of an atom taken as 0.1 Å, the first-order changes of length include +0.07 to +0.11 Å for O–H (0.97 Å long).", "For the three strongest lines, the sites with at least 15% of the kinetic energy are: H1 (66%) and H2 (28%) in the A line at 3489 cm⁻¹; H2 (66%) and H1 (28%) in the A line at 3570 cm⁻¹; O1 (60%) and O2 (33%) in the A line at 414 cm⁻¹. An element's sites are numbered in the structure's order.", "Polar modes are given at their transverse frequencies, with only the Raman area that is scattered within about 15 cm⁻¹ of those. Their longitudinal and oblique waves scatter at other frequencies, up to 3621 cm⁻¹, and are left out of the lines, the total and the shares.", "A separate calculation of its harmonic spectrum, by frozen waves, found no imaginary mode at its own wavevectors."]}, "run_times": {"this_property": ["r²SCAN DFPT Γ-point phonons, permittivity and Born charges with their ground state (20 atoms, 72 k-points, further k-points of its own for the field's response): 14 s on 16 vCPUs (AMD EPYC).", "r²SCAN DFPT Raman tensors and χ⁽²⁾ with their ground state (20 atoms, 48 k-points, 75-point k-mesh for the density and further k-points of its own for the field's response): 22 s on 16 vCPUs (Intel Xeon).", "Together these used 9.6 vCPU-minutes."]}}